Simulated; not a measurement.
{"formula": "Hf3MoC4", "space_group": "R-3m", "property": "plasma frequency and Fermi velocity", "method": {"name": "r²SCAN", "program": "The DFT code and BoltzTraP2 26.3.1", "known_error": "In our tests on 28 metals, its plasma frequencies missed the measured ones by 13% in the median and were mostly too high, most of all in the magnets Fe and FeSn, at 1.7 and 2.6 times the measured."}, "notes": ["BoltzTraP2 interpolated the bands from 198 irreducible k-points. The sums over the Fermi surface are at 300 K, without spin–orbit coupling. The plasma frequency is Drude's, unscreened. All electrons are taken to have one mean free path λ, which isn't calculated. Correlations that make electrons heavier are left out."], "values": {"plasma_frequency_eV": 2.82, "rms_fermi_velocity_1e5_m_per_s": 4.06, "resistivity_times_mean_free_path_1e-16_ohm_m2": 28.8, "lowest_plasma_frequency_eV": 2.81, "highest_plasma_frequency_eV": 2.85, "resistivity_times_mean_free_path_along_best_axis_1e-16_ohm_m2": 27.3, "resistivity_times_mean_free_path_along_worst_axis_1e-16_ohm_m2": 32.3}, "structure": {"cell": {"a": 3.229, "c": 31.555}, "sites": [["Hf", "3a", 0, 0, 0], ["Hf", "6c", 0, 0, 0.2477], ["Mo", "3b", 0, 0, 0.5], ["C", "6c", 0, 0, 0.1281], ["C", "6c", 0, 0, 0.3762]], "relaxed_in": "r²SCAN", "starting_structure": "a calculated one, made by putting other elements into a structure from the Materials Project or the Crystallography Open Database and relaxing it with the learned potential PET-OMat"}, "ground_state": {"method": "r²SCAN", "program": "dft", "energy_above_hull_meV_per_atom": 64, "magnetic_order": "none"}, "notes_on_the_results": {"notes": ["The plasma frequency is 2.81 eV in the ab plane and 2.85 along c, with a root mean square of 2.82. On their own k-mesh, these sums have 0.22 states per eV and atom at the Fermi level.", "The resistivity times λ is 27.3 × 10⁻¹⁶ Ω m² in the ab plane and 32.3 along c, with a harmonic mean of 28.8."]}, "run_times": {"this_property": ["r²SCAN single point with band energies, 2 runs (8 atoms, 432 k-points): 12 s (bands at 88 k-points) and 23 s (bands at 198 k-points) on 4 vCPUs (AMD EPYC).", "r²SCAN single point with band energies (8 atoms, 432 k-points, bands at 320 k-points): 9 s on 16 vCPUs (AMD EPYC).", "BoltzTraP2, band interpolation and Boltzmann transport, 2 runs (8 atoms, 4 bands): 4 s (88 irreducible k-points) and 4 s (198 irreducible k-points) on 4 vCPUs (Intel Xeon).", "Together these used 5.3 vCPU-minutes."]}}